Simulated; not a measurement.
{"formula": "Rb3Nd2YO6", "space_group": "C2/m", "property": "effective masses", "method": {"name": "r²SCAN without spin–orbit coupling or phonons, as the bare bands' conductivity masses, averaged over each edge's carriers at 300 K", "program": "Our DFT code and BoltzTraP2 26.3.1"}, "notes": ["A carrier's mass is the harmonic mean over directions.", "The distance to the next band is the least at one k-point, among the states within 0.1 eV of the edge.", "Real 4f levels, which are left out, can lie within the gap, and then take the place of a band edge.", "Coordinates of k are in the reciprocal axes of the conventional cell.", "The remaining notes are on the crystal's structure and ground state.", "Nd is calculated as trivalent, with its 4f electrons held in the core, so their moment and levels are left out. Its PAW file is pslibrary's, regenerated with an added f projector that was set by agreement with VASP.", "The gap in r²SCAN is usually too narrow, but the 4f levels that are left out, above all Pr's and Tb's, can really lie inside a wide gap, and make the real one narrower still."], "caution": "Some of these results are doubtful; see the notes after them.", "structure": {"cell": {"a": 6.221, "b": 10.775, "c": 6.864, "beta": 107.58}, "sites": [["Rb", "2a", 0, 0, 0], ["Rb", "4g", 0, 0.3345, 0], ["Nd", "4h", 0, 0.1667, 0.5], ["Y", "2d", 0, 0.5, 0.5], ["O", "4i", 0.2375, 0, 0.6802], ["O", "8j", 0.2213, 0.3388, 0.6801]], "relaxed_in": "r²SCAN", "starting_structure": "a calculated one from the Alexandria database"}, "values": {"electron_mass_mₑ": 0.63, "electron_masses_by_direction_mₑ": {"at 12° from [101]": 0.61, "along b": 0.62, "at 6° from [10−1]": 0.65}, "electron_density_of_states_mass_mₑ": 1.3, "effective_density_of_conduction_states_at_300_K_per_cm3": 3.6e+19, "conduction_bottom_at": "zone-boundary point k = (0, 1, 0)", "distance_to_the_next_conduction_band_eV": 0.75, "hole_mass_mₑ": 3.7, "hole_masses_by_direction_mₑ": {"at 16° from a": 2.5, "along b": 4.0, "at 16° from the normal to the ab plane": 6.0}, "hole_density_of_states_mass_mₑ": 14, "effective_density_of_valence_states_at_300_K_per_cm3": 1.3e+21, "valence_top_at": "Γ", "distance_to_the_next_valence_band_eV": 0.0}, "ground_state": {"method": "r²SCAN", "program": "our DFT code", "energy_above_hull_meV_per_atom": 5, "magnetic_order_without_4f_moments": "none"}, "notes_on_the_results": {"notes": ["Two bands meet at the valence top, to within 5 meV."], "on_the_method": {"known_error": "We have no test on bands as narrow as its holes', whose masses depend strongly on the functional, and whose real carriers often hop as small polarons."}}, "run_times": {"this_property": ["Our DFT code, r²SCAN single point with band energies, 5 runs (12 atoms, 45 k-points): from 11 s to 19 s (both of those: bands at 320 k-points) on 16 vCPUs (Intel Xeon), summing to 69 s.", "Our DFT code, r²SCAN single point with band energies (12 atoms, 45 k-points, bands at 1 k-point): 12 s on 4 vCPUs (Intel Xeon).", "BoltzTraP2, band interpolation and Boltzmann transport (12 atoms, 9 bands, 593 irreducible k-points): 12 s on 4 vCPUs (Intel Xeon).", "Together these used 20 vCPU-minutes."]}}